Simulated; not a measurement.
{"formula": "Gd3Ag3Ge2Si", "space_group": "P-62m", "property": "Mössbauer parameters", "of": {"nucleus": "155Gd"}, "method": {"name": "r²SCAN", "program": "dft", "known_error": "In our tests its isomer shifts missed 17 measured ones by 0.02 mm/s on average, of a range of 0.7."}, "notes": ["The parameters are for atoms at rest. Velocities are for the γ ray of 86.5 keV. The coupling is eQVzz, for the ground level's tabulated quadrupole moment Q of +1270 mb (Stone, IAEA, INDC(NDS)-0833, 2021).", "The isomer shift is against a source in SmPd₃, from the density at the nucleus by a straight line that is fitted to the measured shifts of 17 sites. Thirteen of those sites are in closely related silicides, and none is in an oxide. In our tests on three metals, Vzz was 0.4 to 1.6 times the measured one.", "Spin–orbit coupling is left out, which can move the gradients at and beside Gd. In our tests it moved some heavy elements' by next to nothing, and Bi's in Bi₂Se₃ by over half.", "The gradients are those of the magnetic state, whose order, uneven filling of the orbitals or slight distortion can give a site a gradient or an asymmetry that the structure's symmetry forbids.", "A range runs over a site's atoms, which the magnetic state makes differ.", "The remaining notes are on the crystal's structure and ground state.", "r²SCAN can choose the wrong magnetic order in a metal."], "caution": "The crystal's structure or ground state is in some doubt; see the notes after the results.", "structure": {"cell": {"a": 7.162, "c": 4.22}, "sites": [["Gd", "3f", 0.4159, 0, 0], ["Ag", "3g", 0.7568, 0, 0.5], ["Ge", "2d", "1/3", "2/3", 0.5], ["Si", "1a", 0, 0, 0]], "relaxed_in": "r²SCAN", "starting_structure": "a calculated one from the Open Quantum Materials Database"}, "values": {"sites": {"Gd": {"isomer_shift_mm_per_s": 0.47, "quadrupole_coupling_mm_per_s": {"from": 3.03, "to": 3.13}, "Vzz_1e21_V_per_m2": {"from": 6.88, "to": 7.11}, "asymmetry": 0.47, "Vzz_axis": "at right angles to c (towards a neighbouring Si)"}}}, "ground_state": {"method": "r²SCAN", "program": "dft", "energy_above_hull_meV_per_atom": 0, "magnetic_order": "antiferromagnetic", "kind_of_order_is_decided_in_this_method": false}, "notes_on_the_results": {"notes": ["No hyperfine field is given, since in our tests at Eu and Gd its contact part was 3 to 8 times the whole measured field.", "The remaining notes are on the crystal's structure and ground state.", "The magnetic order is undecided, since the lowest states are too close to rank with confidence."]}, "run_times": {"this_property": ["r²SCAN single point with electric field gradients, 2 runs (18 atoms, spin-polarised): 92 s (240 k-points) and 4.2 min (504 k-points) on 16 vCPUs (Intel Xeon)."]}}